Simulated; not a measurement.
{"formula": "Na3Sr2NbSe6", "space_group": "C2/m", "property": "spin–orbit splittings at the band edges", "method": {"name": "r²SCAN with spin–orbit coupling", "program": "dft", "known_error": "In our tests on 11 semiconductors with no atom heavier than tellurium, r²SCAN's split-off energies were typically 5% under the measured ones (in Carrier and Wei, arXiv:cond-mat/0403409), while its gaps are usually too narrow, and its spin splittings have had only one test against measurement (Sakano et al., arXiv:1205.3005)."}, "notes": ["The bands, and so the gap, were made self-consistent with spin–orbit coupling, with no atom moved.", "The crystal has an inversion, which with time reversal keeps every level twofold, so no band's spins are split.", "Coordinates of k are in the reciprocal axes of the conventional cell."], "caution": "The crystal's structure or ground state is in some doubt; see the notes after the results.", "structure": {"cell": {"a": 7.306, "b": 12.657, "c": 7.174, "beta": 110.29}, "sites": [["Na", "2a", 0, 0, 0], ["Na", "4g", 0, 0.3294, 0], ["Sr", "4h", 0, 0.1667, 0.5], ["Nb", "2d", 0, 0.5, 0.5], ["Se", "4i", 0.2889, 0, 0.7281], ["Se", "8j", 0.2247, 0.3536, 0.7348]], "relaxed_in": "r²SCAN+rVV10", "starting_structure": "a calculated one from the Alexandria database"}, "values": {"r²SCAN_gap_without_the_coupling_eV": 0.98, "r²SCAN_gap_with_the_coupling_eV": 0.86, "valence_top_at": "Γ", "conduction_bottom_at": "zone-boundary point k = (0.5, 0.5, −0.5)", "valence_spin_splitting_meV": 0, "valence_spin_splitting_coefficient_α_eV_Å": 0, "conduction_spin_splitting_meV": 0, "conduction_spin_splitting_coefficient_α_eV_Å": 0}, "ground_state": {"method": "r²SCAN+rVV10", "program": "dft", "energy_above_hull_meV_per_atom": 56, "magnetic_order": "none"}, "notes_on_the_results": {"notes": ["Without the coupling, neither edge is a threefold level that lies clear of the other bands, so no split-off energy is given.", "The remaining notes are on the crystal's structure and ground state.", "At its size, the gap in r²SCAN+rVV10 is typically 20 to 40% too narrow, by our tests, and can be under half the real one."]}, "run_times": {"this_property": ["r²SCAN single point, 2 runs (12 atoms): 19 s (36 k-points) and 33 s (135 k-points) on 4 vCPUs (Intel Xeon).", "r²SCAN single point with band energies (12 atoms, 36 k-points, bands at 79 k-points): 15 s on 16 vCPUs (Intel Xeon).", "r²SCAN single point with band energies, 4 runs (12 atoms, 36 k-points): from 19 s (bands at 15 k-points) to 28 s (bands at 23 k-points) on 4 vCPUs (Intel Xeon), summing to 93 s.", "r²SCAN+SOC single point with band energies (12 atoms, 36 k-points, with a search for the band edges over many further k-points): 16 s on 16 vCPUs (Intel Xeon).", "Together these used 18 vCPU-minutes."]}}